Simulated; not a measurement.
{"film": "amorphous In–Ga–Sn oxide (In:Ga:Sn = 1:1:1)", "defect": "one added H", "series": "Added H atoms in amorphous In–Ga–Sn oxide (In:Ga:Sn = 1:1:1), from site to site", "method": "Plane-wave PAW DFT in our DFT code, at the one k-point (¼, ¼, ¼) and at the film's own fixed lattice. r²SCAN found the structures, with the middle of a smooth cutoff at 330 eV in the searches and then at 540 eV. HSE06, DD-PBE0 and HISS are single points at those structures, at 510 eV. DD-PBE0 has 1/ε∞ = 0.269 of exact exchange, by the film's calculated ε∞, and HISS is a double range-separated hybrid. An even number of electrons was relaxed without spin, and then tested for a lower magnetic state in r²SCAN, but in the hybrids only at saddles with a narrow gap. \"HSE06, relaxed\" is no single point, but has each structure converged again in HSE06. At each charge DFT relaxed starting structures about the site, and for a full shell that stayed there a learned potential proposed more. The lowest form at the site was taken, which needn't be the lowest in the cell. Where hops were searched, it then settled, step by step, into any lower minimum that it reaches with its electrons kept, either over less than 0.2 eV or, if that minimum is no hop away, by a way no higher than its lowest hop. Values are for the settled form unless they say otherwise. H was searched throughout one sphere, of radius 3.5 Å about an O, so its forms lie at different places. At +1 it's a hydroxyl. At −1 it was searched as H⁻ on metal, and separately as a hydroxyl beside two electrons that metals trap within 4.2 Å of the H, and a level takes the lower of those in each method unless it says otherwise. That second search mostly began by drawing two metals together as the O between them made way, or by making room for a lone pair on any Sn, Sb or Ge. It had no learned potential, hops or settling, so how fast its form arises is unknown, and charge 0 wasn't started from it. A hop moves an O or H by over 1.5 Å to another site, or changes what an H is bonded to. It keeps any trapped electrons at every minimum and saddle on its way, and in r²SCAN has a barrier back of at least 0.15 eV. Its barrier is r²SCAN's highest saddle over the start, with no zero-point energy or correction for images. Where it has several, those within 0.1 eV of that one were tested too, and some lower ones, as where its prefactor is large. Its rate adds the waiting time over any of them that lengthens the wait by a quarter or more in some method. An untested one may still be the slowest. A rate is along that one way, and counts no time in any minimum but the start. A hop's end may fall further. A single hop may be undone, so these aren't the activation energies of diffusion. Climbing-image nudged elastic bands (NEBs) ran towards the likeliest neighbouring minima. A saddle was sought at each hump, and any that converged was relaxed down both sides, until saddles, or NEBs with no hump, joined the two ends, or a few rounds had run. The lowest hops found are given, with each sort of end in turn. Rates are from harmonic transition-state theory with quantum modes and no thermal expansion, times Skodje and Truhlar's tunnelling factor for a parabolic barrier. A prefactor is one saddle's rate divided by exp(−barrier/kT), so it includes the zero-point energy, which the barrier leaves out. Every method's rate has r²SCAN's prefactor, in which any other mode within 15 cm⁻¹ of zero counts as 15. The modes are the whole cell's, at the lower cutoff. Structures and charges are r²SCAN's. A metal counts as bonded to O and to H within 2.65 and 2.45 Å for In, 2.35 and 2.2 Å for Ga and 2.6 and 2.35 Å for Sn. A bond to O is broken or made if it passes that by 0.15 Å on both sides. Coordinates are in Å from the O, the vacant site, the H or the middle of two H.", "film's_making": "The film is modelled by 6 cubic and periodic cells of 152 atoms, with no surface and no hydrogen of their own. They're fully oxidised (In at +3, Ga at +3, Sn at +4), so no cation dopes them, and they have no carriers. A learned potential cooled each from a melt, at 30 K/ps from 1,900 to 700 K, at no pressure. Its cations began mixed at random, and cells so small can't show whether they would separate. r²SCAN relaxed the cells to zero pressure, though a cube keeps a shear stress, mostly of 1 to 2 GPa, and aged them: it put a vacancy (neutral, and +2) or a proton at each O, or a hydride beside each metal atom, relaxed, undid that and relaxed again, and kept forms that were over 0.04 eV lower with no O–O or metal–metal bond. A wider search can still find lower ones. A sputtered or ALD film isn't made so, and its structure may differ.", "known_errors": "A random sample of defects was repeated, across some tens of amorphous oxides of In or Sn with various other cations. At the same structures, 55 r²SCAN barriers differed in VASP by 0.04 eV (root mean square; 5% of their mean). Against the RPA at the same structures, 227 barriers differed by 14% of their mean in r²SCAN, 8% in HSE06, 7% in DD-PBE0 and 18% in HISS (root mean squares). On average r²SCAN's were 7% lower, and HISS's 7% higher. The following tests are of the same methods in amorphous In–Ga–Zn oxides, and not in this film. At 34 sites r²SCAN's search was repeated with twice the effort and another seed. Of their 50 lowest barriers, 37 stayed within 0.05 eV. The rest moved by a median of 24%, and three several-fold, mostly as the defect began in another form. At the full cutoff and with opposite finite differences, 12 hops' r²SCAN prefactors moved by 0.08 of a decade (root mean square; 20%), but the harmonic approximation itself wasn't tested. Converged again in cells eight times as large, in r²SCAN at the lower cutoff, 61 barriers moved by 0.10 eV (root mean square; 12% of their mean), and most where the defect rearranges the film widely. Nine more had saddles whose filled level lay over r²SCAN's conduction edge or within 0.3 eV of it, and at least four of those ionised. Even with their electrons kept at the defect, the nine fell by 25% on average (17% in HSE06 at those structures), and two by over 75%. ", "lab_check": "Nothing that this method gives for defects in this film has been checked against measurements. Against six measured amorphous oxides with Sn or Mg, HSE06's gaps were on average 31% too narrow, and HISS's and DD-PBE0's 12 and 15% off (root mean squares). What follows is of the same method in oxides of In, Ga and Zn alone. We found no measurement of single hops in a film, or of H⁻'s, so only H⁺'s long-range diffusion was tested. For H⁺ in crystalline In₂O₃, HSE06's diffusivity at 450 °C was 6 times the measured one, within our bar of 30 times, but its activation energy was 44% (0.21 eV) too high, which misses our bar of 25%. In amorphous InGaZnO₄, HSE06's diffusivity (a geometric mean of eight cells) was off from four measured ones by a factor of 12 (from the logarithms' root mean square), within the bar of 30, being about 12 times too low at 100 °C and 19 times too high at 400. Its activation energy was 54% (0.44 eV) over the slope through those four, which misses the bar of 25%, and the other methods' were 46 to 68% over. The search was widened after the first comparison, in which HSE06 had a factor of 14 and 61%. The four are from one study, by way of a later paper's figure, of films rich in H whose ratio we took to be 1:1:1, and don't lie on one line: deuterium's slope up to 200 °C is 0.89 eV, and H's from 300 °C is 1.29. In crystalline ZnO, where we set no bar as measured slopes disagree, HSE06's diffusivity at 300 °C was about 85 times two measured ones, which traps may lower. Models of films' anneals and transistors' drift that were built on like calculations have missed their tests against measurements.", "cell": {"atoms": "In19 Ga19 Sn19 O95", "side_Å": 12.5, "film's_density_g/cm³": 6.24}, "site": "cell 6, site 97, an O that was chosen at random, apart from its cell's others", "charges": [{"charge": "+1", "start": {"hydrogen_is": "a hydroxyl", "hydrogen": [{"nearest_O_Å": 0.973, "next_O_Å": 2.1, "between_those_O_Å": 3.06, "nearest_O's_metals": "Sn at 2.03 Å (6 O), In at 2.19 Å (6 O)", "Bader_charge_e": 0.61}]}, "search": "33 relaxations at neighbouring places, 48 NEBs and 55 saddles, after pooling with another search in this cell", "hops": [{"hop": "the proton moves to another O", "saddles_on_the_way": 1, "H_moves_Å": [1.4], "film's_change": {"furthest_move": "O by 0.55 Å", "move_over_0.5_Å": "1 O", "bonds_broken": "1 In–O", "bonds_made": "1 Sn–O"}, "saddle": {"its_unstable_mode_moves_most": "H", "hydrogen": [{"nearest_O_Å": 1.227, "next_O_Å": 1.25, "between_those_O_Å": 2.34, "nearest_O's_metals": "Sn at 2.00 Å (5 O), Sn at 2.13 Å (6 O)", "Bader_charge_e": 0.6}], "atoms_within_3.5_Å_of_the_moving_H_xyz": "H 0.00 0.00 0.00; O -0.55 -0.39 1.02; O 1.08 -0.09 -0.63; Sn 1.36 -1.33 0.92; O -2.02 1.37 -0.50; Sn -2.50 -0.29 0.55; O -2.29 -1.57 -1.04; In 1.90 -0.51 -2.51; O 2.38 -0.01 2.25; O 1.10 -3.11 -0.19; O 0.31 2.96 1.51; In -1.56 1.54 -2.58; O 0.56 1.47 -3.02; O 0.33 -1.91 -2.90", "imaginary_wavenumber_cm⁻¹": 1210}, "end": {"hydrogen_is": "a hydroxyl", "hydrogen": [{"nearest_O_Å": 0.981, "next_O_Å": 2.04, "between_those_O_Å": 2.64, "nearest_O's_metals": "Sn at 2.12 Å (6 O), Sn at 2.21 Å (6 O)", "Bader_charge_e": 0.6}]}, "end_over_the_start_eV": {"r²SCAN": 0.68, "HSE06": 0.68, "DD-PBE0": 0.69, "HISS": 0.75, "HSE06, relaxed": 0.7}, "barrier_eV": {"r²SCAN": 1.0, "HSE06": 0.99, "DD-PBE0": 1.01, "HISS": 1.09, "HSE06, relaxed": 1.01}, "barrier's_range_across_methods": {"eV": 0.09, "percent_of_their_mean": 9}, "zero-point_change_eV": -0.12, "rates": {"100 °C": {"prefactor_THz": 390.0, "log10_of_the_rate_per_second": {"r²SCAN": 1.1, "HSE06": 1.2, "DD-PBE0": 0.9, "HISS": -0.1, "HSE06, relaxed": 0.9}, "range_in_decades": 1.3, "H's_rate_over_D's": 6.0}, "250 °C": {"prefactor_THz": 88.0, "log10_of_the_rate_per_second": {"r²SCAN": 4.3, "HSE06": 4.4, "DD-PBE0": 4.2, "HISS": 3.4, "HSE06, relaxed": 4.2}, "range_in_decades": 0.9, "H's_rate_over_D's": 3.4}, "400 °C": {"prefactor_THz": 43.0, "log10_of_the_rate_per_second": {"r²SCAN": 6.1, "HSE06": 6.2, "DD-PBE0": 6.1, "HISS": 5.5, "HSE06, relaxed": 6.0}, "range_in_decades": 0.7, "H's_rate_over_D's": 2.6}}}, {"hop": "the proton moves to another O", "saddles_on_the_way": 2, "H_moves_Å": [1.74], "film's_change": {"furthest_move": "O by 1.23 Å", "move_over_0.5_Å": "5 O, 2 Ga and 1 Sn", "bonds_broken": "2 Ga–O and 1 Sn–O", "bonds_made": "3 In–O, 2 Ga–O and 2 Sn–O"}, "saddle": {"its_unstable_mode_moves_most": "H", "hydrogen": [{"nearest_O_Å": 1.206, "next_O_Å": 1.33, "between_those_O_Å": 2.5, "nearest_O's_metals": "Ga at 2.01 Å (4 O), Sn at 2.19 Å (5 O), In at 2.23 Å (5 O)", "Bader_charge_e": 0.61}], "atoms_within_3.5_Å_of_the_moving_H_xyz": "H 0.00 0.00 0.00; O 0.45 -0.77 0.81; O -0.27 0.58 -1.17; In 1.28 -1.63 -1.09; In -2.49 0.77 -0.97; Ga 2.05 -0.30 1.93; Ga 0.03 2.62 -1.20; O 2.79 -0.15 -0.80; O -0.55 -2.68 -1.25; O -2.76 0.53 1.13; O -1.59 2.70 -0.17; Sn -0.22 -2.06 2.45; O 1.50 2.95 -0.03; O 2.29 1.46 1.99", "imaginary_wavenumber_cm⁻¹": 1221}, "end": {"hydrogen_is": "a hydroxyl", "hydrogen": [{"nearest_O_Å": 0.975, "next_O_Å": 2.18, "between_those_O_Å": 2.98, "nearest_O's_metals": "Ga at 2.22 Å (6 O), In at 2.26 Å (6 O), In at 2.43 Å (5 O)", "Bader_charge_e": 0.59}]}, "end_over_the_start_eV": {"r²SCAN": 0.58, "HSE06": 0.46, "DD-PBE0": 0.42, "HISS": 0.24, "HSE06, relaxed": 0.49}, "barrier_eV": {"r²SCAN": 1.25, "HSE06": 1.26, "DD-PBE0": 1.26, "HISS": 1.32, "HSE06, relaxed": 1.28}, "barrier's_range_across_methods": {"eV": 0.07, "percent_of_their_mean": 6}, "zero-point_change_eV": -0.11, "rates": {"100 °C": {"prefactor_THz": 640.0, "log10_of_the_rate_per_second": {"r²SCAN": -2.0, "HSE06": -2.2, "DD-PBE0": -2.3, "HISS": -3.0, "HSE06, relaxed": -2.5}, "range_in_decades": 1.0, "H's_rate_over_D's": 7.1}, "250 °C": {"prefactor_THz": 140.0, "log10_of_the_rate_per_second": {"r²SCAN": 2.1, "HSE06": 2.0, "DD-PBE0": 2.0, "HISS": 1.4, "HSE06, relaxed": 1.8}, "range_in_decades": 0.7, "H's_rate_over_D's": 3.6}, "400 °C": {"prefactor_THz": 68.0, "log10_of_the_rate_per_second": {"r²SCAN": 4.5, "HSE06": 4.4, "DD-PBE0": 4.4, "HISS": 4.0, "HSE06, relaxed": 4.2}, "range_in_decades": 0.5, "H's_rate_over_D's": 2.6}}}, {"hop": "the proton moves to another O", "saddles_on_the_way": 2, "H_moves_Å": [1.27], "film's_change": {"furthest_move": "O by 1.35 Å", "move_over_0.5_Å": "6 O and 2 Ga", "bonds_broken": "1 In–O, 2 Ga–O and 1 Sn–O", "bonds_made": "3 In–O, 1 Ga–O and 1 Sn–O"}, "saddle": {"its_unstable_mode_moves_most": "H", "hydrogen": [{"nearest_O_Å": 1.268, "next_O_Å": 1.27, "between_those_O_Å": 2.54, "nearest_O's_metals": "Ga at 2.06 Å (4 O), Sn at 2.08 Å (6 O), In at 2.34 Å (6 O)", "Bader_charge_e": 0.62}], "atoms_within_3.5_Å_of_the_moving_H_xyz": "H 0.00 0.00 0.00; O 1.14 -0.56 -0.07; O -1.18 0.46 0.01; Sn 0.98 -2.02 1.41; O -0.90 -1.59 1.95; In -1.34 0.91 -2.21; O 0.79 0.79 -2.62; Sn -2.54 -0.92 0.98; In -1.28 2.55 0.70; Ga 2.90 -0.07 0.88; O -0.52 2.81 -1.35; O 0.44 2.38 2.04; O -2.17 -2.24 -0.55; In 2.06 -1.18 -2.12; O 2.01 -0.51 2.47; O 0.46 -2.52 -2.35", "imaginary_wavenumber_cm⁻¹": 1254}, "end": {"hydrogen_is": "a hydroxyl", "hydrogen": [{"nearest_O_Å": 0.983, "next_O_Å": 1.95, "between_those_O_Å": 2.58, "nearest_O's_metals": "In at 2.18 Å (5 O), Sn at 2.19 Å (6 O), In at 2.29 Å (6 O)", "Bader_charge_e": 0.61}]}, "end_over_the_start_eV": {"r²SCAN": 0.64, "HSE06": 0.54, "DD-PBE0": 0.52, "HISS": 0.4, "HSE06, relaxed": 0.57}, "barrier_eV": {"r²SCAN": 1.25, "HSE06": 1.31, "DD-PBE0": 1.33, "HISS": 1.45, "HSE06, relaxed": 1.32}, "barrier's_range_across_methods": {"eV": 0.2, "percent_of_their_mean": 15}, "zero-point_change_eV": -0.11, "rates": {"100 °C": {"prefactor_THz": 410.0, "log10_of_the_rate_per_second": {"r²SCAN": -2.2, "HSE06": -3.1, "DD-PBE0": -3.3, "HISS": -4.9, "HSE06, relaxed": -3.2}, "range_in_decades": 2.7, "H's_rate_over_D's": 7.6}, "250 °C": {"prefactor_THz": 81.0, "log10_of_the_rate_per_second": {"r²SCAN": 1.9, "HSE06": 1.3, "DD-PBE0": 1.1, "HISS": 0.0, "HSE06, relaxed": 1.2}, "range_in_decades": 1.9, "H's_rate_over_D's": 3.7}, "400 °C": {"prefactor_THz": 38.0, "log10_of_the_rate_per_second": {"r²SCAN": 4.2, "HSE06": 3.8, "DD-PBE0": 3.6, "HISS": 2.7, "HSE06, relaxed": 3.7}, "range_in_decades": 1.5, "H's_rate_over_D's": 2.7}}}, {"hop": "the proton moves to another O", "saddles_on_the_way": 2, "H_moves_Å": [1.75], "film's_change": {"furthest_move": "O by 1.07 Å", "move_over_0.5_Å": "6 O and 3 Ga", "bonds_broken": "2 In–O, 5 Ga–O and 3 Sn–O", "bonds_made": "4 In–O, 2 Ga–O and 2 Sn–O"}, "saddle": {"its_unstable_mode_moves_most": "H", "hydrogen": [{"nearest_O_Å": 1.15, "next_O_Å": 1.38, "between_those_O_Å": 2.51, "nearest_O's_metals": "Ga at 2.04 Å (4 O), Sn at 2.07 Å (5 O), In at 2.43 Å (6 O)", "Bader_charge_e": 0.63}], "atoms_within_3.5_Å_of_the_moving_H_xyz": "H 0.00 0.00 0.00; O 0.50 -0.99 -0.31; O -0.34 1.21 0.57; Ga 1.27 2.03 0.57; Ga 2.26 -0.84 0.72; Sn -0.08 -2.47 1.02; O -2.75 0.14 -0.57; O 1.21 -1.36 2.22; O 2.68 0.86 0.84; O 1.58 2.12 -1.32; O -0.18 0.28 -2.99; In -2.29 1.99 0.20; O -1.95 -1.95 1.41; In 1.08 -1.65 -2.57; O -1.52 2.40 -1.83; Ga 0.19 2.18 -2.63; O 0.64 1.32 3.16", "imaginary_wavenumber_cm⁻¹": 691}, "end": {"hydrogen_is": "a hydroxyl", "hydrogen": [{"nearest_O_Å": 0.974, "next_O_Å": 2.31, "between_those_O_Å": 2.86, "nearest_O's_metals": "Ga at 1.84 Å (4 O), In at 2.30 Å (6 O)", "Bader_charge_e": 0.6}]}, "end_over_the_start_eV": {"r²SCAN": 0.62, "HSE06": 0.47, "DD-PBE0": 0.44, "HISS": 0.26, "HSE06, relaxed": 0.51}, "barrier_eV": {"r²SCAN": 1.4, "HSE06": 1.31, "DD-PBE0": 1.3, "HISS": 1.24, "HSE06, relaxed": 1.34}, "barrier's_range_across_methods": {"eV": 0.17, "percent_of_their_mean": 13}, "zero-point_change_eV": -0.04, "rates": {"100 °C": {"prefactor_THz": 9.7, "log10_of_the_rate_per_second": {"r²SCAN": -6.0, "HSE06": -4.7, "DD-PBE0": -4.6, "HISS": -3.7, "HSE06, relaxed": -5.1}, "range_in_decades": 2.2, "H's_rate_over_D's": 3.8}, "250 °C": {"prefactor_THz": 4.5, "log10_of_the_rate_per_second": {"r²SCAN": -0.9, "HSE06": 0.0, "DD-PBE0": 0.1, "HISS": 0.7, "HSE06, relaxed": -0.3}, "range_in_decades": 1.6, "H's_rate_over_D's": 2.6}, "400 °C": {"prefactor_THz": 2.9, "log10_of_the_rate_per_second": {"r²SCAN": 2.0, "HSE06": 2.7, "DD-PBE0": 2.7, "HISS": 3.2, "HSE06, relaxed": 2.4}, "range_in_decades": 1.2, "H's_rate_over_D's": 2.2}}}], "notes": ["The search ended while the defect was still finding lower forms, so few of this one's hops were tried."]}, {"charge": "−1", "start": {"hydrogen_is": "H on metal", "hydrogen": [{"nearest_O_Å": 2.242, "its_metals": "Sn at 1.79 Å (5 O), In at 1.81 Å (5 O)", "Bader_charge_e": -0.4}]}, "search": "43 relaxations at neighbouring places, 20 NEBs and 26 saddles", "ionising": "It can give electrons to the conduction band, as it becomes a hydroxyl. In r²SCAN the lowest such way found has its top 0.57 eV over the start. That is only an upper bound, and has no rate, since the band lies well over its true edge at this k-point. That way is lower than any hop that was found at this charge, so in r²SCAN it would probably ionise first.", "hops": [{"hop": "from H on metal to a hydroxyl", "saddles_on_the_way": 1, "H_moves_Å": [1.77], "film's_change": {"furthest_move": "In by 0.42 Å", "bonds_broken": "2 In–O"}, "saddle": {"its_unstable_mode_moves_most": "H", "hydrogen": [{"nearest_O_Å": 1.521, "its_metals": "In at 1.77 Å (3 O)", "Bader_charge_e": -0.06}], "atoms_within_3.5_Å_of_the_moving_H_xyz": "H 0.00 0.00 0.00; O -0.11 1.41 -0.57; In -0.83 -1.52 -0.37; O -1.41 0.66 1.80; Sn 0.69 -0.32 2.31; O 1.66 -0.07 -1.87; O 1.71 1.20 1.48; In 2.08 1.58 -0.63; Sn -1.65 2.22 0.51; In -0.23 0.99 -2.64; O -1.38 -0.85 -2.35; O 1.88 -1.82 1.22; O -2.89 -1.36 0.00; O -0.35 -2.08 2.63; O -2.99 1.53 -0.99", "imaginary_wavenumber_cm⁻¹": 896}, "end": {"hydrogen_is": "a hydroxyl", "hydrogen": [{"nearest_O_Å": 0.982, "next_O_Å": 2.28, "between_those_O_Å": 2.7, "nearest_O's_metals": "Sn at 2.11 Å (6 O), In at 2.22 Å (6 O), In at 2.34 Å (6 O)", "Bader_charge_e": 0.51}], "trapped_electrons": {"of_the_highest_filled_level": "In with 3 O has 21% (and gains 0.73 e), Sn with 5 O has 7% (and gains 0.34 e)", "closest_of_those_metals": "In–Sn at 3.06 Å, against 3.45 in the perfect film"}}, "end_over_the_start_eV": {"r²SCAN": -0.09, "HSE06": -0.14, "DD-PBE0": -0.1, "HISS": 0.1, "HSE06, relaxed": -0.16}, "barrier_eV": {"r²SCAN": 0.69, "HSE06": 0.72, "DD-PBE0": 0.75, "HISS": 0.91, "HSE06, relaxed": 0.73}, "barrier's_range_across_methods": {"eV": 0.22, "percent_of_their_mean": 29}, "zero-point_change_eV": -0.08, "rates": {"100 °C": {"prefactor_THz": 73.0, "log10_of_the_rate_per_second": {"HSE06": 4.1, "DD-PBE0": 3.7, "HISS": 1.5, "HSE06, relaxed": 4.0}, "range_in_decades": 2.6, "H's_rate_over_D's": 2.7}, "250 °C": {"prefactor_THz": 36.0, "log10_of_the_rate_per_second": {"HSE06": 6.6, "DD-PBE0": 6.3, "HISS": 4.7, "HSE06, relaxed": 6.5}, "range_in_decades": 1.8, "H's_rate_over_D's": 2.0}, "400 °C": {"prefactor_THz": 26.0, "log10_of_the_rate_per_second": {"HSE06": 8.0, "DD-PBE0": 7.8, "HISS": 6.6, "HSE06, relaxed": 7.9}, "range_in_decades": 1.4, "H's_rate_over_D's": 1.7}}, "notes": ["At the saddle, in r²SCAN, the highest filled level lies over the conduction edge or within 0.3 eV of it, so in a larger cell the band may take its electrons.", "At the end, in r²SCAN, the highest filled level lies over the conduction edge or within 0.3 eV of it, so in a larger cell the band may take its electrons."]}, {"hop": "H moves among the metals", "saddles_on_the_way": 3, "H_moves_Å": [2.1], "film's_change": {"furthest_move": "O by 1.15 Å", "move_over_0.5_Å": "10 O, 2 Ga, 1 Sn and 2 In", "bonds_broken": "4 In–O, 3 Ga–O and 3 Sn–O", "bonds_made": "5 In–O, 2 Ga–O and 2 Sn–O"}, "saddle": {"its_unstable_mode_moves_most": "H", "hydrogen": [{"nearest_O_Å": 2.235, "its_metals": "Ga at 1.63 Å (4 O), Sn at 2.25 Å (5 O)", "Bader_charge_e": -0.44}], "atoms_within_3.5_Å_of_the_moving_H_xyz": "H 0.00 0.00 0.00; Ga 0.10 -0.50 1.55; O -0.72 2.09 -0.33; Sn -1.90 -0.96 -0.75; O -0.84 -0.10 -2.21; O -1.11 -1.87 1.07; O 1.94 -1.07 1.29; O -1.00 0.88 2.36; O 1.00 -2.18 -1.53; O 1.63 1.50 1.88; In 1.38 -0.24 -2.58; Sn 2.84 0.75 0.49; O -3.03 0.08 0.43; In -0.11 2.66 1.53; O 2.93 -0.47 -1.08; Sn 2.51 -2.40 -0.19", "imaginary_wavenumber_cm⁻¹": 71}, "end": {"hydrogen_is": "H on metal", "hydrogen": [{"nearest_O_Å": 2.213, "its_metals": "Ga at 1.69 Å (4 O), Sn at 1.88 Å (5 O)", "Bader_charge_e": -0.44}]}, "end_over_the_start_eV": {"r²SCAN": 0.49, "HSE06": 0.55, "DD-PBE0": 0.54, "HISS": 0.51, "HSE06, relaxed": 0.56}, "barrier_eV": {"r²SCAN": 0.82, "HSE06": 0.92, "DD-PBE0": 0.92, "HISS": 0.99, "HSE06, relaxed": 0.93}, "barrier's_range_across_methods": {"eV": 0.17, "percent_of_their_mean": 18}, "zero-point_change_eV": -0.05, "rates": {"100 °C": {"prefactor_THz": 52.0, "log10_of_the_rate_per_second": {"r²SCAN": 2.6, "HSE06": 1.3, "DD-PBE0": 1.3, "HISS": 0.3, "HSE06, relaxed": 1.1}, "range_in_decades": 2.3, "H's_rate_over_D's": 1.2}, "250 °C": {"prefactor_THz": 45.0, "log10_of_the_rate_per_second": {"r²SCAN": 5.7, "HSE06": 4.8, "DD-PBE0": 4.8, "HISS": 4.1, "HSE06, relaxed": 4.7}, "range_in_decades": 1.6, "H's_rate_over_D's": 1.1}, "400 °C": {"prefactor_THz": 42.0, "log10_of_the_rate_per_second": {"r²SCAN": 7.5, "HSE06": 6.8, "DD-PBE0": 6.7, "HISS": 6.2, "HSE06, relaxed": 6.7}, "range_in_decades": 1.3, "H's_rate_over_D's": 1.1}}}]}], "note_on_the_runs": "A run of rough relaxations has up to four, with the time of all and the steps of the longest.", "run_times": ["rough r²SCAN relaxations of a search, in our DFT code, 21 runs (153 atoms): 194 to 1,166 s each on 4 vCPUs (AMD EPYC, AMD EPYC 9755, Intel Xeon).", "rough r²SCAN bands, with their saddles and descents, in our DFT code, 68 runs (153 atoms): 156 to 9,875 s each on 4 vCPUs (AMD EPYC, AMD EPYC 9755, Intel Xeon).", "r²SCAN saddle search and single point, in our DFT code, 7 runs (153 atoms): 164 to 301 s each on 8 vCPUs (AMD EPYC, AMD EPYC 9755, Intel Xeon).", "a rough r²SCAN saddle and its descents, in our DFT code (153 atoms): 573 s on 4 vCPUs (Intel Xeon).", "single points in HSE06, DD-PBE0, HISS, with the search for lower states, in our DFT code, 12 runs (153 atoms): 36 to 61 s each on one H100.", "HSE06 saddle search and single point, in our DFT code, 6 runs (153 atoms): 28 to 86 s each on one H100.", "r²SCAN relaxation and single point, in our DFT code, 6 runs (153 atoms): 124 to 317 s each on 8 vCPUs (AMD EPYC, Intel Xeon).", "HSE06 relaxation and single point, in our DFT code, 6 runs (153 atoms): 22 to 27 s each on one H100.", "the whole cell's rough r²SCAN force constants, by finite differences, in our DFT code, 8 runs (153 atoms): 143 to 178 s each on one H100."]}